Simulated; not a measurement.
{"formula": "Ca6Ge2O", "space_group": "P2_1/c", "property": "band gap under pressure", "method": {"name": "r²SCAN, from cells of slightly less and more volume with the shape and atoms relaxed, at 0 K", "program": "dft", "known_error": "In our tests of r²SCAN on nine mostly stiff crystals without moments, the gap's dE/d ln V was on average 1.0 eV from the measured one and its dE/dP 7 meV per GPa, though a soft crystal's error per GPa can be many times that."}, "caution": "Some of these results are doubtful; see the notes after them.", "structure": {"cell": {"a": 6.779, "b": 6.91, "c": 11.775, "beta": 125.1}, "sites": [["Ca", "4e", 0.1741, 0.0142, 0.2442], ["Ca", "4e", 0.2381, 0.7151, 0.0366], ["Ca", "4e", 0.3221, 0.2024, 0.0376], ["Ge", "4e", 0.2604, 0.0425, 0.7502], ["O", "2a", 0, 0, 0]], "relaxed_in": "r²SCAN", "starting_structure": "a calculated one from the Alexandria database"}, "values": {"gap_slope_with_pressure_meV_per_GPa": -2.5, "gap_slope_with_log_volume_eV": 0.09, "least_direct_gap_slope_with_log_volume_eV": -3.81, "hydrostatic_bulk_modulus_GPa": 34.2}, "ground_state": {"method": "r²SCAN", "program": "dft", "energy_above_hull_meV_per_atom": 65, "band_gap_eV": 0.58, "magnetic_order": "none"}, "notes_on_the_results": {"notes": ["With 2% less and more volume (steps of 0.02 in ln V), and the shape and atoms relaxed, the pressure changes by +0.72 and −0.65 GPa, which is a bulk modulus of 34.2 GPa. Each 1% of volume changes a by 0.19%, b by 0.55% and c by 0.23%, and the angles too.", "The r²SCAN gap changes by −4 meV when squeezed and by −1 meV when stretched, so dE/d ln V is 0.09 eV and dE/dP is −2.5 meV per GPa. The two sides differ, so that slope is rough.", "The least direct gap changes by +76 meV when squeezed and by −76 meV when stretched, so its dE/d ln V is −3.81 eV and its dE/dP is 111.2 meV per GPa.", "A slope of under 1 eV in the volume is within the method's error, so even its sign is unsure.", "The remaining notes are on the crystal's structure and ground state.", "Learned potentials relaxed some other structures of this formula and put them higher, and DFT didn't calculate them, so one may still be lower.", "At its size, the gap in r²SCAN is typically 20 to 40% too narrow, by our tests, and can be under half the real one."]}, "run_times": {"this_property": ["r²SCAN relaxation in a fixed cell, 9 runs (18 atoms, 96 k-points): from 11 s (3 steps) to 28 s (4 steps) on 16 vCPUs, summing to 3.0 min.", "r²SCAN single point with band energies, 3 runs (18 atoms, 60 k-points): from 7 s (bands at 37 k-points) to 16 s (bands at 39 k-points) on 16 vCPUs (AMD EPYC), summing to 36 s.", "Together these used 57 vCPU-minutes."]}}